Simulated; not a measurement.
{"formula": "MgSc4S5", "space_group": "I4/m", "property": "electric field gradients and quadrupole couplings", "method": {"name": "r²SCAN", "program": "dft", "known_error": "In our tests on 74 crystals, 83 quadrupole couplings of various elements lay typically 10% from the measured ones, and within 25% four times in five, though small ones can be far off."}, "notes": ["The gradients are for atoms at rest. Vzz is the tensor's principal value of largest size. A coupling is the size of eQVzz/h, for the isotope's tabulated quadrupole moment Q (Stone, IAEA, INDC(NDS)-0833, 2021). A site's number counts its element's sites in the structure's order."], "caution": "Some of these results are doubtful; see the notes after them.", "structure": {"cell": {"a": 8.239, "c": 5.208}, "sites": [["Mg", "2a", 0, 0, 0], ["Sc", "8h", 0.198, 0.3992, 0], ["S", "2b", 0, 0, 0.5], ["S", "8h", 0.097, 0.7058, 0]], "relaxed_in": "r²SCAN", "starting_structure": "a calculated one from the Alexandria database"}, "values": {"sites": {"Mg": {"Vzz_1e21_V_per_m2": 0.25, "asymmetry": 0.0, "isotope": "25Mg", "quadrupole_coupling_size_MHz": 1.21, "highest_NQR_line_MHz": 0.364}, "Sc": {"Vzz_1e21_V_per_m2": 0.17, "asymmetry": 0.65, "Vzz_axis": "at right angles to c", "isotope": "45Sc", "quadrupole_coupling_size_MHz": 0.893, "highest_NQR_line_MHz": 0.183}, "S1": {"Vzz_1e21_V_per_m2": 0.49, "asymmetry": 0.0, "isotope": "33S", "quadrupole_coupling_size_MHz": 0.822, "highest_NQR_line_MHz": 0.411}, "S2": {"Vzz_1e21_V_per_m2": 0.63, "asymmetry": 0.69, "isotope": "33S", "quadrupole_coupling_size_MHz": 1.06, "highest_NQR_line_MHz": 0.568}}}, "ground_state": {"method": "r²SCAN", "program": "dft", "energy_above_hull_meV_per_atom": 49, "magnetic_order": "none"}, "notes_on_the_results": {"notes": ["At Sc, a coarser mesh of k-points changes the gradient by 7%.", "At Mg, S1 and S2, a coarser mesh of k-points may change the gradient by up to a quarter, or by 0.04 × 10²¹ V/m² where it is small."]}, "run_times": {"this_property": ["r²SCAN single point with electric field gradients, 2 runs (10 atoms): 10 s (1,215 k-points) and 14 s (2,592 k-points) on 16 vCPUs (AMD EPYC)."]}}